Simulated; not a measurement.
{"material": "Pm-3m Ti₃InN(111) on P-3m1 Sb₂Te(0001)", "family": "joints between two conductors", "design": {"substrate": "Sb2Te", "film": "Ti3InN", "fit": 1}, "method": "One abrupt interface between two stoichiometric slabs in vacuum, at 0 K, with the film strained to the substrate. Indices are on the axes of each space group's standard setting. Each crystal was relaxed beforehand in r²SCAN+rVV10 in VASP. The learned potential PET-MAD ranked its faces and endings, and with D3 chose the arrangement, and but for magnetic metals and some other magnets set the film's thinning and inner displacements and each slab's far face, which DFT holds as they are. r²SCAN+rVV10 in our DFT code (PAW, 480 eV, dipole correction) relaxed up to 6 Å on each side of the interface, and the same atoms of each slab alone, for up to three pairs of endings. The values are those of the pair with the highest work of separation less the cost of its two cuts, which is the potential's less what the bare slabs gain in DFT.", "check_against_measurements": {"summary": "The works were compared with published values for 30 pairs. The 6 pairs of solid elements, whose values rest on estimated surface energies, were 0.27 J/m² off (root mean square), but the 24 of a metal on a carbide, nitride or boride, mostly measured as liquid drops and then raised by 28% (the median by which the solid metals' calculated surface energies exceed their liquids' measured surface tensions), were 1.3 J/m² too high on average, and their differences hardly beat predicting none (1.15 against 1.26 J/m²). The work functions of 41 faces, nearly all of elements, were 0.31 eV off, and 0.11 eV too low on average. Works between other compounds, and the distance, are unchecked. About a fifth of the library was added after this comparison: most of its magnets, ordered alloys and semimetals, every crystal of over 24 atoms, and those with Pr, Nd or a noble gas.", "properties": {"work of separation": {"bar": "missed, with an error in a change of 1.18 J/m², against a bar of 0.45 and 1.44 for predicting no change", "least_change_taken_as_resolved": "1.45 J/m²"}, "contact potential": {"bar": "missed, with an error in a change of 0.41 eV, against a bar of 0.30 and 0.82 for predicting no change", "least_change_taken_as_resolved": "0.45 eV"}}}, "warnings": ["Nothing tests how far the two crystals would react in time, or whether this interface could be grown. Other faces, endings or oxygen contents can give very different values."], "caution": "Some of these results are doubtful; see the notes after them.", "substrate": {"formula": "Sb2Te", "space_group": "P-3m1", "lattice_lengths_A": [4.316, 4.316, 17.768], "face": "(0001)", "cells_in_the_ending": 1, "outer_planes_before_relaxing": "Te, Sb at 1.7 Å", "on_the_relaxed_bare_face": "each element's outermost atom lies at a depth of 0.0 Å for Te and 1.7 Å for Sb", "bare_work_function_eV": 4.4}, "film": {"formula": "Ti3InN", "space_group": "Pm-3m", "lattice_lengths_A": [4.179, 4.179, 4.179], "face": "(111)", "cells_in_the_ending": 1, "outer_planes_before_relaxing": "Ti₃In, N at 1.2 Å, Ti₃In at 2.4 Å", "on_the_relaxed_bare_face": "each element's outermost atom lies at a depth of 0.0 Å for In, 0.5 Å for Ti and 1.7 Å for N", "note": "The lattice lengths are the unstrained crystal's, and the bare levels the strained film's.", "bare_work_function_eV": 4.54}, "fit": "4 cells of Ti₃InN(111) on 7 of Sb₂Te(0001), with [01-1] along [5-4-10], in 112.9 Å² and 163 atoms; the film is strained by −3.4% and −3.4% in the plane and +3.8% along its normal", "values": {"work_of_separation_J_per_m2": 2.1, "shortest_distance_across_A": 2.59, "contact_potential_eV": 0.14}, "standard_errors": {"contact_potential_eV": 0.08}, "definitions": {"work_of_separation_J_per_m2": "The energy to part the interface into two relaxed slabs, with the film still strained.", "shortest_distance_across_A": "The shortest distance between an atom of the substrate and one of the film.", "contact_potential_eV": "The film's work function less the substrate's, on the bare faces that join.", "standard_errors": "Rough allowances for tied endings, a field in a slab, charge in r²SCAN's bands or a semimetal's gap on the k-mesh. They aren't statistical, and leave out the method's own error."}, "search": ["the learned potential PET-MAD, with D3's dispersion, relaxed 64 placings of 4 pairs of endings, and has a work of separation of 1.92 J/m² for this one", "Sb₂Te ends, before relaxing and in one cell of its face, in Te, Sb at 1.7 Å", "Ti₃InN ends, before relaxing and in one cell of its face, in Ti₃In, N at 1.2 Å, Ti₃In at 2.4 Å"], "other_endings": ["in the same DFT with Sb₂Te ending in Sb, Sb at 1.5 Å, which ranks 0.61 J/m² behind: contact potential +0.20 eV and work of separation 1.49 J/m², with a bare work function of 4.34 eV for Sb₂Te and Ti–Sb nearest across (its joined cell's furthest atom, of Sb, moved 0.37 Å)", "in the same DFT with Sb₂Te ending in Sb, Sb at 1.5 Å and Ti₃InN ending in N, Ti₃In at 1.2 Å, N at 2.4 Å, which ranks 1.39 J/m² behind: contact potential +0.58 eV and work of separation 0.71 J/m², with a bare work function of 4.34 eV for Sb₂Te, a bare work function of 4.92 eV for Ti₃InN and N–Sb nearest across (its joined cell's furthest atom, of N, moved 0.38 Å)"], "bonding": "shortest distance across 2.59 Å (Ti–Te, the film's atom first); contacts within 1.17 times their covalent radii and 0.7 Å of both atoms' shortest: Ti–Te 16.8 per nm² at 2.59–3.22 Å, In–Te 1.8 per nm² at 2.84–3.06 Å, Ti–Sb 4.4 per nm² at 2.89–3.15 Å, In–Sb 0.9 per nm² at 3.06 Å", "structure": {"cell_A": [[-2.158, 11.213, 0.0], [-8.631, -7.475, 0.0], [0.0, 0.0, 43.2]], "symbols": "Sb Sb Sb Sb Te Sb Te Sb Te Sb Sb Sb Sb Te Sb Te Sb Te Sb Sb Sb Sb Te Sb Te Sb Te Sb Sb Sb Sb Te Sb Te Sb Te Sb Sb Sb Sb Te Sb Te Sb Te Sb Sb Sb Sb Te Sb Te Sb Te Sb Sb Sb Sb Te Sb Te Sb Te N Ti Ti Ti In N Ti Ti Ti In N Ti Ti Ti In N Ti Ti Ti In N Ti Ti Ti In N Ti Ti Ti In N Ti Ti Ti In N Ti Ti Ti In N Ti Ti Ti In N Ti Ti Ti In N Ti Ti Ti In N Ti Ti Ti In N Ti Ti Ti In N Ti Ti Ti In N Ti Ti Ti In N Ti Ti Ti In N Ti Ti Ti In N Ti Ti Ti In N Ti Ti Ti In N Ti Ti Ti In", "substrate_atoms": 63, "positions_from_the_learned_potential_A": [[-6.47, -3.73, 7.14], [-6.47, -1.24, 8.66], [-4.32, -2.49, 10.96], [-6.47, -3.74, 12.47], [-6.47, -1.25, 15.03], [-4.32, -2.49, 16.72], [-6.48, -3.85, 18.7], [-7.17, -1.37, 20.65], [-5.76, -2.81, 22.87], [-8.63, 0.0, 7.14], [-8.63, 2.5, 8.66], [-6.48, 1.24, 10.96], [-8.63, 0.0, 12.47], [-8.63, 2.49, 15.03], [-6.47, 1.25, 16.72], [-8.67, 0.04, 18.55], [-9.78, 1.41, 22.52], [-6.85, 0.81, 22.56], [-4.31, 0.0, 7.14], [-4.31, 2.5, 8.66], [-2.16, 1.24, 10.96], [-4.32, 0.0, 12.47], [-4.32, 2.49, 15.03], [-2.16, 1.25, 16.72], [-4.35, 0.06, 18.62], [-4.2, 2.56, 20.24], [-3.69, 0.32, 22.87], [-6.47, 3.74, 7.14], [-6.47, 6.24, 8.66], [-4.32, 4.98, 10.96], [-6.47, 3.74, 12.47], [-6.47, 6.23, 15.03], [-4.32, 4.98, 16.72], [-6.51, 3.71, 18.81], [-6.5, 6.22, 20.29], [-4.87, 4.57, 22.89], [-10.78, 3.74, 7.14], [-8.63, -4.98, 8.66], [-8.64, 4.98, 10.96], [0.0, 0.0, 12.47], [-8.63, -4.98, 15.03], [-8.63, 4.98, 16.72], [-10.75, 3.72, 18.53], [-0.78, -0.11, 21.2], [-8.33, 4.37, 22.81], [-2.15, 3.74, 7.14], [-2.15, 6.24, 8.66], [-8.64, -2.49, 10.96], [-2.16, 3.74, 12.47], [-2.16, 6.23, 15.03], [-8.63, -2.49, 16.72], [-2.14, 3.75, 18.71], [-9.46, -1.66, 22.46], [-8.99, -4.57, 22.65], [-4.31, 7.48, 7.14], [-2.15, -1.24, 8.66], [-2.16, 8.72, 10.96], [-4.32, 7.48, 12.47], [-2.16, -1.25, 15.03], [-2.16, 8.72, 16.72], [-4.28, 7.42, 18.7], [-3.07, -1.73, 20.6], [-4.02, 7.91, 22.9], [-0.82, -0.01, 36.06], [-6.78, -4.06, 35.17], [-9.44, -3.14, 35.17], [-8.91, -5.91, 35.17], [-2.98, 2.49, 34.99], [-8.37, -4.37, 33.85], [-1.35, 2.8, 32.58], [-7.3, -5.6, 32.58], [-3.52, 0.92, 32.59], [-0.82, -0.0, 32.56], [-2.98, 2.48, 31.35], [-4.6, 2.17, 30.1], [-1.9, 1.24, 30.1], [-2.44, 4.04, 30.1], [-8.37, -4.37, 30.1], [-0.82, -0.0, 28.85], [-6.8, -4.06, 27.62], [-9.42, -3.12, 27.61], [-8.91, -5.92, 27.59], [-2.96, 2.51, 27.68], [-8.36, -4.33, 26.29], [-1.34, 2.83, 25.09], [-4.03, 3.77, 25.22], [-3.45, 0.99, 25.36], [-0.82, 0.01, 25.12], [-6.22, 1.86, 36.06], [-3.54, 5.28, 35.17], [-6.2, 6.21, 35.17], [-5.67, 3.44, 35.17], [-8.38, 4.36, 34.99], [-5.14, 4.98, 33.85], [-6.75, 4.67, 32.58], [-4.06, 3.74, 32.58], [-8.92, 2.79, 32.59], [-6.22, 1.87, 32.56], [-8.37, 4.35, 31.35], [-9.99, 4.04, 30.1], [-7.29, 3.11, 30.1], [-7.83, 5.91, 30.1], [-5.14, 4.97, 30.1], [-6.22, 1.84, 28.86], [-3.52, 5.31, 27.69], [-6.21, 6.2, 27.7], [-5.67, 3.43, 27.7], [-8.38, 4.36, 27.55], [-5.16, 4.97, 26.43], [-6.71, 4.66, 25.05], [-7.36, -5.5, 24.88], [-8.97, 2.79, 25.0], [-6.18, 1.92, 25.28], [-1.9, 5.6, 36.06], [-7.86, 1.55, 35.17], [-10.52, 2.47, 35.17], [-9.99, -0.3, 35.17], [-4.06, 8.09, 34.99], [-9.45, 1.24, 33.85], [-2.43, 8.41, 32.58], [-8.38, 0.0, 32.58], [-4.6, 6.53, 32.59], [-1.9, 5.6, 32.56], [-4.06, 8.09, 31.35], [-5.68, 7.78, 30.1], [-2.98, 6.84, 30.1], [-3.52, 9.65, 30.1], [-9.45, 1.24, 30.1], [-1.87, 5.61, 28.86], [-7.85, 1.55, 27.62], [-10.51, 2.47, 27.63], [-9.96, -0.28, 27.63], [-4.06, 8.1, 27.57], [-9.4, 1.23, 26.31], [-2.44, 8.48, 25.1], [-3.11, -1.79, 24.88], [-4.61, 6.45, 25.09], [-1.92, 5.64, 25.24], [-5.14, -3.74, 36.06], [-2.46, -0.32, 35.17], [-5.12, 0.6, 35.17], [-4.59, -2.17, 35.17], [-7.3, -1.25, 34.99], [-4.06, -0.63, 33.85], [-5.67, -0.94, 32.58], [-2.98, -1.87, 32.58], [-7.84, -2.82, 32.59], [-5.14, -3.74, 32.56], [-7.29, -1.25, 31.35], [-8.91, -1.57, 30.1], [-6.22, -2.5, 30.1], [-6.76, 0.3, 30.1], [-4.06, -0.63, 30.1], [-5.16, -3.74, 28.86], [-2.44, -0.35, 27.61], [-5.12, 0.58, 27.65], [-4.61, -2.17, 27.63], [-7.29, -1.24, 27.49], [-4.11, -0.68, 26.33], [-5.65, -0.86, 24.84], [-8.39, 0.02, 24.87], [-7.84, -2.8, 24.85], [-5.09, -3.8, 25.39]], "relaxed_positions_A": [[-6.47, -3.73, 7.14], [-6.47, -1.24, 8.66], [-4.32, -2.49, 10.96], [-6.47, -3.74, 12.47], [-6.47, -1.25, 15.03], [-4.32, -2.49, 16.72], [-6.51, -3.86, 18.67], [-7.12, -1.32, 20.72], [-5.95, -2.84, 22.95], [-8.63, 0.0, 7.14], [-8.63, 2.5, 8.66], [-6.48, 1.24, 10.96], [-8.63, 0.0, 12.47], [-8.63, 2.49, 15.03], [-6.47, 1.25, 16.72], [-8.68, 0.06, 18.51], [-9.71, 1.46, 22.7], [-6.88, 0.84, 22.61], [-4.31, 0.0, 7.14], [-4.31, 2.5, 8.66], [-2.16, 1.24, 10.96], [-4.32, 0.0, 12.47], [-4.32, 2.49, 15.03], [-2.16, 1.25, 16.72], [-4.36, 0.07, 18.68], [-3.35, 2.11, 20.47], [-3.77, 0.11, 23.07], [-6.47, 3.74, 7.14], [-6.47, 6.24, 8.66], [-4.32, 4.98, 10.96], [-6.47, 3.74, 12.47], [-6.47, 6.23, 15.03], [-4.32, 4.98, 16.72], [-6.45, 3.69, 18.72], [-6.53, 6.13, 20.12], [-5.0, 4.74, 22.99], [-10.78, 3.74, 7.14], [-8.63, -4.98, 8.66], [-8.64, 4.98, 10.96], [0.0, 0.0, 12.47], [-8.63, -4.98, 15.03], [-8.63, 4.98, 16.72], [-10.74, 3.73, 18.53], [-1.17, 0.21, 21.07], [-8.4, 4.39, 22.96], [-2.15, 3.74, 7.14], [-2.15, 6.24, 8.66], [-8.64, -2.49, 10.96], [-2.16, 3.74, 12.47], [-2.16, 6.23, 15.03], [-8.63, -2.49, 16.72], [-2.09, 3.82, 18.64], [-9.4, -1.54, 22.56], [-9.1, -4.53, 22.88], [-4.31, 7.48, 7.14], [-2.15, -1.24, 8.66], [-2.16, 8.72, 10.96], [-4.32, 7.48, 12.47], [-2.16, -1.25, 15.03], [-2.16, 8.72, 16.72], [-4.25, 7.41, 18.78], [-3.2, -1.82, 20.64], [-4.06, 8.03, 23.02], [-0.82, -0.04, 36.21], [-6.78, -4.09, 35.33], [-9.44, -3.17, 35.33], [-8.91, -5.94, 35.33], [-2.98, 2.46, 35.14], [-8.38, -4.4, 34.01], [-1.36, 2.77, 32.74], [-7.3, -5.63, 32.74], [-3.52, 0.89, 32.75], [-0.82, -0.03, 32.72], [-2.98, 2.45, 31.51], [-4.6, 2.14, 30.26], [-1.9, 1.21, 30.26], [-2.44, 4.01, 30.26], [-8.38, -4.4, 30.26], [-0.82, -0.04, 28.98], [-6.77, -4.08, 27.75], [-9.42, -3.13, 27.76], [-8.9, -5.94, 27.76], [-2.97, 2.48, 27.8], [-8.36, -4.36, 26.46], [-1.4, 2.84, 25.31], [-4.06, 3.76, 25.24], [-3.52, 0.99, 25.49], [-0.85, 0.0, 25.3], [-6.22, 1.83, 36.21], [-3.54, 5.25, 35.33], [-6.2, 6.18, 35.33], [-5.67, 3.41, 35.33], [-8.38, 4.33, 35.14], [-5.14, 4.95, 34.01], [-6.75, 4.64, 32.74], [-4.06, 3.71, 32.74], [-8.92, 2.76, 32.75], [-6.22, 1.83, 32.72], [-8.38, 4.32, 31.51], [-9.99, 4.01, 30.26], [-7.3, 3.08, 30.26], [-7.84, 5.88, 30.26], [-5.14, 4.94, 30.26], [-6.23, 1.82, 29.0], [-3.53, 5.27, 27.8], [-6.19, 6.16, 27.82], [-5.67, 3.41, 27.81], [-8.38, 4.34, 27.67], [-5.15, 4.95, 26.51], [-6.76, 4.63, 25.17], [-7.36, -5.55, 25.06], [-8.98, 2.82, 25.18], [-6.21, 1.88, 25.41], [-1.9, 5.57, 36.21], [-7.86, 1.51, 35.33], [-10.52, 2.44, 35.33], [-9.99, -0.33, 35.33], [-4.06, 8.06, 35.14], [-9.46, 1.21, 34.01], [-2.43, 8.38, 32.74], [-8.38, -0.03, 32.74], [-4.6, 6.5, 32.75], [-1.9, 5.57, 32.72], [-4.06, 8.06, 31.51], [-5.68, 7.75, 30.26], [-2.98, 6.81, 30.26], [-3.52, 9.62, 30.26], [-9.45, 1.21, 30.26], [-1.88, 5.58, 28.99], [-7.85, 1.52, 27.76], [-10.5, 2.43, 27.78], [-9.97, -0.32, 27.76], [-4.06, 8.07, 27.66], [-9.43, 1.22, 26.45], [-2.45, 8.47, 25.2], [-3.07, -1.85, 25.09], [-4.62, 6.48, 25.18], [-1.93, 5.63, 25.38], [-5.14, -3.77, 36.21], [-2.46, -0.35, 35.33], [-5.12, 0.57, 35.33], [-4.59, -2.2, 35.33], [-7.3, -1.28, 35.14], [-4.06, -0.66, 34.01], [-5.67, -0.97, 32.74], [-2.99, -1.9, 32.74], [-7.84, -2.85, 32.75], [-5.14, -3.77, 32.72], [-7.3, -1.29, 31.51], [-8.91, -1.6, 30.26], [-6.22, -2.53, 30.26], [-6.76, 0.27, 30.26], [-4.06, -0.66, 30.26], [-5.15, -3.77, 29.0], [-2.46, -0.38, 27.79], [-5.14, 0.54, 27.8], [-4.62, -2.23, 27.75], [-7.3, -1.27, 27.6], [-4.1, -0.69, 26.48], [-5.66, -0.93, 25.02], [-8.42, 0.04, 24.99], [-7.88, -2.81, 25.02], [-5.1, -3.83, 25.47]], "largest_force_eV_per_A": 0.043}, "notes_on_the_results": {"warnings": ["Sb₂Te has few states at its Fermi level, which its faces, strain or doping can therefore move, and it's calculated without spin–orbit coupling. On this k-mesh its slab shows a gap of 0.16 eV, within which that level is unsure, and the standard errors allow half of it.", "The joined cell has rearranged, moving an atom of Sb in Sb₂Te by 2.6 Å, and another search could end elsewhere.", "The crystals have begun to react or mix, and the values include that. These atoms have lost at least half of their shortest bonds to their own crystal, and are bonded to the other: 2 Sb of Sb₂Te (from Te to Ti) and 1 Te of Sb₂Te (from Sb to Ti)."]}, "run_times": ["structure search with the learned potential PET-MAD and D3 (163 atoms): 385 s on 16 vCPUs (Intel Xeon).", "r²SCAN+rVV10 relaxation of a slab in our DFT code, 7 runs (63 to 163 atoms): 36 to 871 s each on 16 vCPUs (AMD EPYC, Intel Xeon).", "r²SCAN+rVV10 single point of a slab in our DFT code, 3 runs (163 atoms): 238 to 312 s each on 60 vCPUs (Intel Xeon).", "r²SCAN+rVV10 single point of a slab in our DFT code, 4 runs (63 to 100 atoms): 42 to 192 s each on 16 vCPUs (AMD EPYC, Intel Xeon)."]}